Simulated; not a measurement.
{"formula": "SrNb4O6", "space_group": "P4/mmm", "property": "vacancy", "of": {"defect": "O vacancy", "site": ["O", "2h", 0.5, 0.5, 0.119], "charge": 0}, "method": {"name": "r²SCAN supercell, relaxed in a fixed cell", "program": "dft", "known_error": "In 25 pure metals the vacancy's energy was 0.3 eV from the measured one on average and up to 1.1 eV off, and O's in twelve oxides 0.8 eV and up to 1.9; no alloy or metallic compound was checked, and of magnetic compounds only two oxides, whose O vacancies were 0.3 and 0.9 eV too high."}, "notes": ["It is in a supercell of 110 atoms that repeats every 9.3 Å.", "In the compound the chemical potential of O is at most its element's, and wherever it is lower, the vacancy costs less by as much.", "An element's sites are numbered in the order in which the structure lists them."], "caution": "The crystal's structure or ground state is in some doubt; see the notes after the results.", "values": {"formation_energy_with_its_atom_put_in_its_element_eV": 6.16, "the_same_with_no_atom_moved_eV": 6.36, "element_as": "O₂ molecules", "change_of_net_moment_muB": 0.0}, "structure": {"cell": {"a": 4.172, "c": 16.238}, "sites": [["Sr", "2g", 0, 0, 0.125], ["Nb", "1c", 0.5, 0.5, 0], ["Nb", "1d", 0.5, 0.5, 0.5], ["Nb", "2h", 0.5, 0.5, 0.2485], ["Nb", "4i", 0, 0.5, 0.3685], ["O", "2e", 0, 0.5, 0.5], ["O", "2f", 0, 0.5, 0], ["O", "2g", 0, 0, 0.3738], ["O", "2h", 0.5, 0.5, 0.119], ["O", "4i", 0, 0.5, 0.2378]], "relaxed_in": "r²SCAN", "starting_structure": "a calculated one from the Materials Project"}, "ground_state": {"method": "r²SCAN", "program": "dft", "energy_above_hull_meV_per_atom": 12, "magnetic_order": "none"}, "notes_on_the_results": {"notes": ["Of the sites that DFT relaxed, the cheapest is O4.", "Relaxing moves the nearest atoms: 2 Nb by 0.08 Å inwards on average.", "A learned potential (PET-OMat) gave DFT its first guesses, and found no other low minimum by pushing the atoms around this vacancy. Also relaxed: O3, 0.05 eV higher (its largest move is Nb's 0.11 Å); O5, 0.10 eV higher (its largest move is O's 0.25 Å); O1, 0.16 eV higher (its largest move is Nb's 0.14 Å); O2, 0.27 eV higher.", "The remaining notes are on the crystal's structure and ground state.", "Another structure of this formula, in space group P4/mmm too but with its atoms arranged differently, lies 7 meV per atom below the crystal."]}, "run_times": {"this_property": ["The learned potential PET-OMat, relaxations of a supercell with a vacancy (109 atoms, 5 defect positions): 71 s on 16 vCPUs (AMD EPYC).", "r²SCAN relaxation in a fixed cell, 7 runs (12 k-points): from 60 s (109 atoms, 5 steps) to 3.3 min (109 atoms, 7 steps) on 16 vCPUs, summing to 14 min.", "r²SCAN single point, 23 runs: from 42 s (109 atoms, 12 k-points) to 11 min (110 atoms, 120 k-points) on 16 vCPUs (AMD EPYC), summing to 75 min.", "r²SCAN single point (22 atoms, 60 k-points): 15 s on 4 vCPUs (AMD EPYC).", "Together these used 24 vCPU-hours.", "Its runs, timed or not, include those on the perfect crystal, but not any shared ones behind its element's energy."]}}